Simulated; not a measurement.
{"material": "amorphous SiO₂/largely crystalline HfO₂ with an oxide layer of 75% Sn and 25% Sc", "family": "dipole layers between amorphous silica and largely crystalline hafnia", "design": {"dopant": "Sc", "codopant": "Sn", "share": 75}, "added_cations_1e14_per_cm2": {"Sc": 1.81, "Sn": 5.44}, "method": "Learned potentials made this structure. NEP89 quenched the two films, and PET-MAD relaxed them, and then, with every mass set to 25 u, melted the middle of the stack at 5000 K, held it at 3200 K for 4.5 ps, cooled it to 1400 K in 9 ps and then to 100 K, and relaxed it. r²SCAN at 500 eV (PAW, Γ point, dipole correction) then relaxed it for up to 12 steps, towards 0.12 eV/Å. Atoms tagged 0 stayed where the potentials put them, and those tagged 2 moved as one body. The undoped stacks' and crystalline oxides' values were calculated beforehand in the DFT code, with the same PAW files. A threshold shift is the vacuum step of a blank, which is the same stack with a layer of HfO₂, less this stack's.", "check_against_measurements": "This method missed its check: for six elements, differences between mean shifts were 0.32 V off, where 0.25 was allowed and predicting no change gives 0.44. That supports a large change's direction, and not its size. The other quantities are unchecked. Measured with Sc alone, in other stacks: −0.05 V for a whole film of its oxide, with fixed charge taken out (Adachi et al., ECS Transactions 11(4), 157, 2007). No measured shift was compared for Sn.", "limits": "There is no silicon channel, gate metal or fixed charge, and the layer was put at the interface by hand. The potentials have no explicit long-range electrostatics. PET-MAD's energies favour large dipoles more than r²SCAN's do, so it probably exaggerates differences between layers. The slab's free faces can set its gap. The melt's height is fixed by an assumed volume for each oxide, which the added thickness mostly repeats.", "note": "This is one small glass. Its step scatters from glass to glass by 0.6 to 1.2 V, depending on the layer, so only the mean of many is a prediction. A state's shares are as the DFT code divides it among the atoms, and another division would give other shares.", "zero_of_the_shifts": "The blank only adds HfO₂ to HfO₂, which should shift nothing, yet its vacuum step lies 0.26 ± 0.05 V from that of the stack with no layer, for an unknown cause. So the zero of these shifts is unsure by about that much, and those from the blank were mostly more negative than the measured ones. This layer's mean shift is negative from the blank and positive from the stack with no layer, so the calculation doesn't show which way it moves a threshold.", "threshold_shift_of_all_cells_V": {"mean": -0.063, "standard_error": 0.071, "cells": 120, "mean_from_the_stack_with_no_layer": 0.221}, "r2SCAN": {"vacuum_step_hafnia_less_silica_eV": -1.534, "slab_gap_eV": 3.003, "highest_filled_state_shares": {"Si": 0.0, "O": 0.95, "Hf": 0.04, "Sc": 0.0, "Sn": 0.01}, "lowest_empty_state_shares": {"Si": 0.02, "O": 0.56, "Hf": 0.03, "Sc": 0.01, "Sn": 0.37}, "threshold_shift_V": 0.006, "largest_force_left_eV_per_angstrom": 0.06, "dopants": {"Sc": {"effective_coordination_number": 5.41, "oxygen_bond_angstrom": 2.097, "share_of_its_oxygens_on_Si": 0.17, "share_of_its_oxygens_on_Hf": 0.75}, "Sn": {"effective_coordination_number": 4.82, "oxygen_bond_angstrom": 2.014, "share_of_its_oxygens_on_Si": 0.3, "share_of_its_oxygens_on_Hf": 0.63}}, "Si_O_Si_bridges": 42, "oxygens_on_one_Si": 12, "O_O_bonds": 0}, "structure_from_the_learned_potentials": {"cell_angstrom": [10.5, 10.5, 29.0], "elements": "Si O O O O O O O O O Si O Si O O Si Si Si O O O O Si O O O O O Si O O Si O O O Si Si O O O O O O O O Si O Si O O Si Si Si O Si Si Si Si O O Si O O Si O O O Si O O Si O O O Hf Hf Hf O O Hf Hf O O O O Hf O O O Hf O O Hf O O O Hf O O Hf Hf Hf O Hf O O O O Hf O Hf O O O Hf Hf O O O O Hf O Hf O Hf O O O O Hf O O O O O O O Hf O O O O Hf Hf O O Sc O O O Sn O O Sn O Sn O Sn Sn O Sc O O Sn O O O", "tags": "10111111100010110000100100100100111111000100100010111111100011001100011121121111111122221112121212122121122122222111212221212212122211211121122211111111111111111111111", "positions_angstrom": [[7.608, 2.459, 13.679], [1.604, 3.578, 8.511], [8.886, 1.578, 9.646], [10.09, 3.56, 10.517], [7.786, 5.392, 12.196], [8.075, 9.616, 9.683], [7.851, 9.887, 12.323], [5.898, 5.212, 10.493], [5.655, 9.803, 10.592], [5.848, 6.997, 8.874], [1.526, 3.075, 6.978], [8.261, 9.441, 5.246], [9.276, 2.265, 11.05], [1.726, 1.472, 6.912], [10.196, 5.613, 13.779], [0.524, 6.18, 15.044], [8.939, 3.014, 5.893], [4.393, 4.19, 6.92], [9.164, 0.213, 7.37], [5.529, 4.785, 5.861], [4.028, 1.22, 10.196], [5.599, 0.946, 6.075], [9.341, 0.075, 5.752], [0.247, 9.396, 12.727], [7.541, 5.536, 7.431], [2.897, 3.779, 6.314], [6.05, 2.306, 16.712], [0.413, 10.182, 5.49], [8.28, 0.438, 8.69], [2.048, 7.416, 12.18], [4.138, 5.215, 8.153], [7.196, 8.347, 5.879], [1.504, 5.226, 10.671], [6.839, 7.71, 11.4], [0.614, 10.05, 10.123], [0.717, 0.037, 11.657], [1.626, 9.078, 9.294], [6.01, 2.243, 13.853], [1.435, 9.415, 7.73], [3.192, 10.084, 5.842], [8.231, 4.339, 5.189], [10.25, 1.286, 11.916], [5.116, 2.912, 7.616], [6.744, 0.899, 8.405], [8.21, 6.456, 9.705], [7.1, 5.345, 5.871], [7.702, 2.66, 6.916], [7.386, 6.855, 8.375], [3.104, 9.293, 9.923], [7.171, 6.848, 5.191], [1.142, 3.791, 10.078], [4.826, 5.907, 9.463], [3.086, 1.685, 11.424], [8.064, 2.5, 12.108], [4.406, 10.224, 9.681], [7.175, 6.175, 10.971], [7.136, 9.264, 11.001], [1.708, 10.411, 6.474], [7.702, 8.119, 7.408], [9.097, 1.572, 5.101], [4.543, 2.93, 13.969], [3.826, 2.404, 12.625], [4.488, 10.1, 8.071], [6.295, 1.896, 7.213], [1.301, 7.535, 9.6], [2.271, 0.376, 12.007], [5.653, 8.899, 5.896], [4.717, 10.113, 6.462], [10.487, 3.394, 6.404], [1.975, 2.665, 10.852], [2.121, 6.705, 10.752], [3.678, 6.563, 10.339], [4.724, 5.993, 23.899], [1.069, 6.02, 20.208], [10.229, 9.436, 17.846], [6.162, 9.496, 22.372], [7.656, 7.761, 19.727], [3.993, 7.965, 14.238], [8.229, 1.094, 14.499], [7.841, 4.211, 19.758], [5.084, 6.042, 18.499], [8.89, 7.706, 17.98], [6.267, 4.353, 18.514], [3.582, 5.886, 19.815], [2.282, 5.995, 23.848], [0.912, 2.495, 22.367], [9.974, 9.495, 23.899], [5.048, 0.746, 22.081], [3.626, 2.519, 20.195], [10.399, 2.637, 18.213], [8.987, 2.44, 19.889], [10.296, 7.745, 22.084], [9.077, 9.601, 13.874], [5.049, 7.744, 22.085], [6.355, 7.631, 18.003], [10.298, 4.246, 22.083], [2.428, 0.809, 19.774], [2.282, 2.495, 23.84], [10.001, 6.026, 16.314], [8.828, 4.244, 23.476], [6.165, 2.495, 22.377], [2.53, 4.16, 19.75], [9.974, 5.994, 23.898], [7.904, 0.712, 19.847], [6.599, 0.554, 18.357], [5.048, 4.244, 22.084], [2.324, 0.743, 21.885], [8.871, 6.013, 19.88], [0.913, 5.996, 22.372], [2.282, 9.499, 23.845], [3.576, 4.242, 23.473], [7.533, 2.498, 23.854], [7.576, 4.24, 21.892], [6.466, 2.449, 20.238], [10.253, 6.03, 18.347], [5.238, 2.431, 18.592], [7.576, 0.75, 21.892], [3.752, 3.764, 18.089], [7.575, 7.745, 21.891], [4.723, 9.494, 23.896], [3.576, 0.743, 23.47], [0.81, 7.777, 14.94], [6.162, 5.994, 22.374], [3.576, 2.519, 15.253], [3.577, 7.743, 23.474], [7.532, 9.498, 23.845], [6.542, 9.427, 20.27], [2.326, 4.246, 21.886], [3.972, 8.15, 18.772], [8.827, 7.744, 23.475], [9.976, 2.493, 23.896], [10.296, 0.744, 22.081], [1.563, 9.494, 20.286], [4.121, 0.574, 18.786], [4.723, 2.492, 23.899], [1.308, 2.441, 16.59], [1.096, 2.438, 19.936], [5.139, 9.542, 17.852], [7.533, 5.996, 23.847], [9.164, 4.193, 18.127], [9.135, 9.633, 19.557], [2.325, 7.744, 21.89], [0.913, 9.495, 22.371], [8.828, 0.744, 23.475], [1.331, 0.304, 17.977], [6.361, 6.194, 20.246], [7.764, 7.935, 16.257], [4.648, 4.543, 13.949], [1.941, 5.419, 15.194], [9.116, 1.126, 17.615], [2.142, 8.583, 13.774], [6.692, 6.322, 15.255], [0.955, 7.792, 18.204], [2.316, 7.643, 19.759], [1.23, 4.475, 18.124], [4.7, 6.267, 14.859], [9.289, 9.515, 16.042], [7.44, 0.946, 16.427], [8.256, 5.67, 14.049], [1.709, 10.353, 14.621], [2.604, 4.091, 16.437], [4.185, 5.863, 16.698], [6.628, 9.593, 16.256], [2.47, 0.857, 16.095], [3.954, 10.121, 16.411], [8.419, 7.816, 14.243], [8.086, 3.732, 14.525]]}, "structure_after_r2SCAN": {"cell_angstrom": [10.5, 10.5, 29.0], "elements": "Si O O O O O O O O O Si O Si O O Si Si Si O O O O Si O O O O O Si O O Si O O O Si Si O O O O O O O O Si O Si O O Si Si Si O Si Si Si Si O O Si O O Si O O O Si O O Si O O O Hf Hf Hf O O Hf Hf O O O O Hf O O O Hf O O Hf O O O Hf O O Hf Hf Hf O Hf O O O O Hf O Hf O O O Hf Hf O O O O Hf O Hf O Hf O O O O Hf O O O O O O O Hf O O O O Hf Hf O O Sc O O O Sn O O Sn O Sn O Sn Sn O Sc O O Sn O O O", "tags": "10111111100010110000100100100100111111000100100010111111100011001100011121121111111122221112121212122121122122222111212221212212122211211121122211111111111111111111111", "positions_angstrom": [[7.807, 2.406, 13.647], [1.604, 3.578, 8.511], [8.934, 1.561, 9.623], [10.153, 3.543, 10.5], [7.834, 5.375, 12.165], [8.065, 9.602, 9.661], [7.862, 9.849, 12.278], [5.918, 5.195, 10.483], [5.643, 9.794, 10.598], [5.848, 6.997, 8.874], [1.526, 3.075, 6.978], [8.261, 9.441, 5.246], [9.348, 2.246, 11.012], [1.726, 1.472, 6.912], [10.462, 5.558, 13.648], [0.786, 6.041, 14.952], [8.939, 3.014, 5.893], [4.393, 4.19, 6.92], [9.164, 0.213, 7.37], [5.529, 4.785, 5.861], [4.052, 1.241, 10.128], [5.599, 0.946, 6.075], [9.341, 0.075, 5.752], [0.324, 9.406, 12.721], [7.541, 5.536, 7.431], [2.897, 3.779, 6.314], [6.557, 2.095, 16.634], [0.413, 10.182, 5.49], [8.28, 0.438, 8.69], [2.057, 7.44, 12.14], [4.138, 5.215, 8.153], [7.196, 8.347, 5.879], [1.502, 5.258, 10.642], [6.838, 7.687, 11.382], [0.632, 10.041, 10.122], [0.793, 0.034, 11.648], [1.64, 9.08, 9.286], [6.227, 2.137, 13.824], [1.435, 9.415, 7.73], [3.192, 10.084, 5.842], [8.231, 4.339, 5.189], [10.324, 1.286, 11.891], [5.116, 2.912, 7.616], [6.744, 0.899, 8.405], [8.224, 6.455, 9.694], [7.1, 5.345, 5.871], [7.702, 2.66, 6.916], [7.386, 6.855, 8.375], [3.112, 9.294, 9.925], [7.171, 6.848, 5.191], [1.195, 3.808, 10.078], [4.841, 5.894, 9.459], [3.166, 1.707, 11.393], [8.14, 2.482, 12.055], [4.41, 10.226, 9.67], [7.196, 6.158, 10.953], [7.123, 9.239, 10.966], [1.708, 10.411, 6.474], [7.702, 8.119, 7.408], [9.097, 1.572, 5.101], [4.759, 2.781, 13.927], [4.02, 2.301, 12.588], [4.488, 10.1, 8.071], [6.295, 1.896, 7.213], [1.331, 7.532, 9.565], [2.334, 0.416, 11.957], [5.653, 8.899, 5.896], [4.717, 10.113, 6.462], [10.487, 3.394, 6.404], [2.106, 2.779, 10.9], [2.146, 6.715, 10.72], [3.707, 6.556, 10.345], [5.19, 5.843, 23.778], [1.498, 5.878, 20.088], [10.59, 9.303, 17.744], [6.629, 9.346, 22.251], [8.074, 7.645, 19.617], [4.24, 7.745, 14.031], [8.493, 1.048, 14.406], [8.225, 4.088, 19.63], [5.493, 5.945, 18.39], [9.28, 7.616, 17.854], [6.634, 4.23, 18.382], [3.998, 5.724, 19.68], [2.748, 5.845, 23.726], [1.379, 2.345, 22.246], [10.441, 9.344, 23.778], [5.514, 0.596, 21.96], [4.066, 2.369, 20.094], [10.776, 2.521, 18.159], [9.413, 2.335, 19.827], [10.763, 7.595, 21.963], [9.14, 9.554, 13.742], [5.515, 7.594, 21.964], [6.748, 7.52, 17.893], [10.764, 4.096, 21.962], [2.877, 0.672, 19.654], [2.748, 2.345, 23.719], [10.235, 5.877, 16.199], [9.295, 4.093, 23.355], [6.632, 2.344, 22.256], [2.958, 3.994, 19.624], [10.441, 5.844, 23.777], [8.327, 0.58, 19.717], [7.034, 0.266, 18.22], [5.514, 4.093, 21.963], [2.79, 0.592, 21.764], [9.289, 5.893, 19.749], [1.38, 5.846, 22.252], [2.749, 9.348, 23.724], [4.042, 4.092, 23.352], [8.0, 2.347, 23.734], [8.042, 4.09, 21.771], [6.897, 2.279, 20.067], [10.633, 5.898, 18.218], [5.655, 2.308, 18.416], [8.042, 0.6, 21.771], [4.101, 3.542, 17.936], [8.041, 7.594, 21.77], [5.19, 9.344, 23.775], [4.043, 0.593, 23.349], [1.136, 7.633, 14.987], [6.629, 5.843, 22.253], [3.872, 2.298, 15.234], [4.044, 7.593, 23.353], [7.999, 9.348, 23.724], [7.005, 9.293, 20.191], [2.792, 4.096, 21.765], [4.388, 8.008, 18.688], [9.294, 7.594, 23.354], [10.443, 2.343, 23.775], [10.763, 0.594, 21.96], [2.026, 9.346, 20.172], [4.519, 0.471, 18.56], [5.19, 2.342, 23.778], [1.608, 2.275, 16.514], [1.538, 2.279, 19.824], [5.471, 9.393, 17.643], [8.0, 5.846, 23.726], [9.528, 4.057, 18.024], [9.589, 9.49, 19.484], [2.792, 7.594, 21.769], [1.379, 9.345, 22.25], [9.295, 0.594, 23.354], [1.738, 0.118, 17.876], [6.797, 6.048, 20.118], [8.068, 7.783, 16.168], [4.794, 4.392, 13.981], [2.164, 5.224, 15.104], [9.523, 0.966, 17.629], [2.393, 8.466, 13.766], [6.956, 6.208, 15.178], [1.337, 7.656, 18.101], [2.719, 7.493, 19.635], [1.599, 4.34, 18.021], [4.983, 6.143, 14.796], [9.465, 9.528, 15.969], [7.904, 0.673, 16.354], [8.531, 5.596, 13.947], [2.002, 10.241, 14.523], [2.905, 3.922, 16.327], [4.477, 5.769, 16.642], [6.884, 9.414, 16.033], [2.768, 0.681, 16.034], [4.175, 9.842, 16.266], [8.698, 7.709, 14.169], [8.334, 3.682, 14.45]]}, "run_times": ["melt and quench of 2 cells with the learned potential PET-MAD, 64 runs (167 atoms): 2,119 to 5,516 s each on 4 vCPUs (AMD EPYC, Intel Xeon).", "r²SCAN relaxation, 127 runs (167 atoms): 116 to 1,240 s each on 16 vCPUs (AMD EPYC, Intel Xeon).", "HSE06 single point, 4 runs (167 atoms): 439 to 842 s each on 16 vCPUs (AMD EPYC, Intel Xeon)."]}